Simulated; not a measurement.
{"material": "A free film of polar orthorhombic (Pca2₁) Hf0.5Zr0.5O2 with (111) faces, 5 layers of cations thick, at its crystal's own lattice, bare", "series": ["A free film of a compound in the phase polar orthorhombic (Pca2₁) with (111) faces, 5 layers of cations thick, at its crystal's own lattice, bare. What changes is the compound.", "A free film of Hf0.5Zr0.5O2 with faces that come from the fluorite cube's {111}, 5 layers of cations thick, at its crystal's own lattice, bare. What changes is the phase and its face.", "A free film of Hf0.5Zr0.5O2, about 1.5 nm thick, at its crystal's own lattice, bare. What changes is the phase and its face.", "A free film of polar orthorhombic (Pca2₁) Hf0.5Zr0.5O2 with (111) faces, at its crystal's own lattice, bare. What changes is the thickness.", "A free film of polar orthorhombic (Pca2₁) Hf0.5Zr0.5O2 with (111) faces, 5 layers of cations thick, bare. What changes is the strain.", "A free film of polar orthorhombic (Pca2₁) Hf0.5Zr0.5O2 with (111) faces, 5 layers of cations thick, at its crystal's own lattice. What changes is what cancels the polarisation's bound charge.", "A free film of polar orthorhombic (Pca2₁) Hf0.5Zr0.5O2 with (111) faces, 5 layers of cations thick, at its crystal's own lattice, with both faces ended alike. What changes is the ending."], "method": "Plane-wave PAW DFT in VASP 6.6.1, with static nuclei and a 600 eV cutoff, on a neutral periodic film of Zr10Hf10O40 with 14 Å of vacuum and a dipole correction. It was cut from the crystal's r²SCAN+rVV10 structure (indexed on a cell of 5.248, 5.039 and 5.061 Å at 90.0°, 90.2° and 90.0°), with a face of 7.142 × 7.275 Å at 60.9°. Hf and Zr fill alternate planes, which cross the film. Energies are on a 1×2 k-mesh that is shifted off Γ. Levels are on a 2×2 one with Γ, which can miss a band's edge, and so are HSE06's energies, as differences from r²SCAN+rVV10's. One-shot HSE06 is HSE06's energy and levels on r²SCAN+rVV10's orbitals, without self-consistency. There is no vibrational energy, substrate or electrode. The learned potential PET-MAD, with an electrostatic term of ours, relaxed 574 arrangements of a face on 1 cut between the layers of cations, with the inside held, and then 19 whole films. It also relaxed 2 starts made from the forms that like films take at another thickness or strain, in a smaller cell or in a like compound, or from its own with Hf and Zr exchanged. With steps from PET-MAD, r²SCAN+rVV10 relaxed 3 structures, and this is the lowest that keeps the phase. The others ended +0.07 and +0.22 eV from it. No larger cell was searched, and no other phase unless this film or a like one fell into it. Every atom was free, with no symmetry. The other functionals' values are single points on that structure and on its crystal's. By our own marks, a film keeps its phase if at most a twentieth of its middle layers' bonds break, as few are new, and as vectors they lie within 0.35 Å of the crystal's on average. A bond that moves by over 1.2 Å counts as broken.", "known_errors": ["r²SCAN+rVV10's bare surface energies, as means over Wulff shapes, against 17 measured on oxides, nearly all by calorimetry on powders: 28% off on average (our mark is 25%), and 7 are too large in size; the changes between them are 79% off (mark 50%), and 37 of 49 go the right way. This missed our marks. The measurements disagree too: monoclinic ZrO2 has 3.45 J/m² by its heat of solution (Radha et al., 2009), and 1.93 by that of adsorbing water (Drazin and Castro, 2015).", "r²SCAN+rVV10's shifts of the outer atoms, against 18 from diffraction on TiO2, Al2O3, MgO and ZnO: 64% off on average (our mark is 40%), and 12 are too large in size; 16 of 18 have the right sign. This missed our marks.", "The crystals' ionisation energies in HSE06, one-shot or self-consistent, against 9 from photoemission on oxides and GaN: 7% off on average (our mark is 10%), and 3 are too large in size; the changes between them are 71% off (mark 50%), and 24 of 27 go the right way. This missed our marks.", "A search with twice the effort, from another seed, found a lower form, by over 0.02 J/m², in 0 of 40 bare films that keep their phase. The largest gain was 0.00 J/m², or 0% of their mean surface energy.", "The records give the forms so found, but a film with no such start may have missed as much.", "In PBEsol, Quantum ESPRESSO's energies for each area differ from VASP's by 1.1% on average, in 82 of our bare films.", "On average over the 306 of our bare Hf0.5Zr0.5O2 films that had both, one-shot HSE06 differs from self-consistent HSE06 by 0.2% in the energy for each area, +0.05 eV (+0.6%) in the ionisation energy and +0.13 eV (+2.4%) in the gap."], "doubts": ["Some of these results are doubtful; see the notes after them."], "thickness_at_the_crystal's_density_nm": 1.47, "r²SCAN+rVV10_phase": "Of the 53 bonds that its middle has as cut, it has broken 0, and it has made 0 new. As vectors they lie 0.11 Å from the crystal's. The coordination there is 6.6. So it keeps its phase.", "energies": {"about": "The film's energy over that of its crystal, for the area of its two faces, so it's their mean.", "excess_energy_J_per_m2": {"r²SCAN+rVV10": 1.662, "r²SCAN": 1.414, "PBEsol": 1.35, "LDA": 1.59, "one-shot HSE06": 1.295, "spread_as_percent_of_the_main_value": 22}, "the_compound's_usual_phase": "monoclinic (P2₁/c)", "the_film's_energy_over_that_phase's_crystal_meV_per_cation": {"r²SCAN+rVV10": 509.6, "r²SCAN": 455.1, "PBEsol": 437.7, "LDA": 493.8, "one-shot HSE06": 433.1}, "its_own_crystal's_part_of_that_meV_per_cation": {"r²SCAN+rVV10": 38.7, "r²SCAN": 54.6, "PBEsol": 55.2, "LDA": 43.3, "one-shot HSE06": 66.1}}, "r²SCAN+rVV10_stress": {"about": "The film's stress beyond its crystal's, as the mean of its two faces. It's positive where a face would shrink, and x is along the cell's first axis.", "excess_stress_N_per_m": {"xx": 2.93, "yy": 2.86, "xy": 0.32}}, "r²SCAN+rVV10_polarisation": {"the_crystal's_bound_charge_by_formal_charges": "0.87 e on each face of the cell (31 μC/cm²), positive on the bottom", "cations'_mean_shift_against_the_anions_along_x_y_and_the_normal_A": {"in_the_crystal": [0.204, -0.127, -0.16], "in_the_film's_middle": [0.196, -0.108, -0.055]}, "about_that_shift": "The film's is the crystal's, plus the mean change in each middle cation's offset from the centre of the 8 anions that are its nearest in the unstrained crystal. ", "that_shift_in_the_middle_along_the_crystal's_as_percent_of_it": 75}, "levels_eV": {"the_top's_vacuum_over_the_bottom's": {"r²SCAN+rVV10": 1.9, "r²SCAN": 1.91, "PBEsol": 1.73, "LDA": 1.74}, "about_the_edges": "Against the vacuum beside each face. The film's own edges are its last filled and first empty levels, wherever in the film they lie. The crystal's edges are those of the bulk, placed by the mean potential at the middle layers' cations, so they leave out surface states and confinement.", "the_film's_own_edges": {"r²SCAN+rVV10": {"top": {"ionisation_energy": 7.21, "electron_affinity": 4.4}, "bottom": {"ionisation_energy": 5.31, "electron_affinity": 2.5}, "gap": 2.81}, "one-shot HSE06": {"top": {"ionisation_energy": 7.95, "electron_affinity": 3.93}, "bottom": {"ionisation_energy": 6.05, "electron_affinity": 2.03}, "gap": 4.02}}, "the_crystal's_edges": {"r²SCAN+rVV10": {"top": {"ionisation_energy": 8.26, "electron_affinity": 3.71}, "bottom": {"ionisation_energy": 6.35, "electron_affinity": 1.81}, "gap": 4.55}, "one-shot HSE06": {"top": {"ionisation_energy": 9.01, "electron_affinity": 3.23}, "bottom": {"ionisation_energy": 7.1, "electron_affinity": 1.33}, "gap": 5.78}}}, "r²SCAN+rVV10_structure": {"about": "Coordinations are Hoppe's effective ones, with their weighted bond lengths. An anion's charge is Bader's, with its hydrogens'. A face's anions are those down to 1.2 Å under its outer layer of cations.", "space_group_within_0.05_A": "P1", "its_cut_leaves_two_like_faces": false, "the_crystal": {"coordination": 6.8, "bond_A": 2.139, "bader_charge_e": 2.67, "anions": ["4 O on 3 cations at 2.11 Å, -1.33 e", "4 O on 4 cations at 2.18 Å, -1.35 e"]}, "layers_of_cations_from_the_top": {"coordination": [5.7, 6.6, 6.6, 6.6, 5.6], "bond_A": [2.115, 2.132, 2.131, 2.13, 2.109], "bader_charge_e": [2.64, 2.68, 2.67, 2.67, 2.64]}, "spacings_between_them_A": [2.95, 2.96, 2.963, 2.95], "their_changes_from_the_crystal's_percent": [0.0, 0.4, 0.5, 0.1], "each_face's_anions_and_any_foreign_ones_inside": {"top": ["2 O on 2 cations at 1.99 Å, -1.25 e", "4 O on 3 cations at 2.14 Å, -1.33 e", "2 O on 4 cations at 2.20 Å, -1.33 e"], "bottom": ["2 O on 2 cations at 2.05 Å, -1.30 e", "4 O on 3 cations at 2.15 Å, -1.34 e", "2 O on 4 cations at 2.18 Å, -1.35 e"]}, "cell_A": [[7.142, 0.0, 0.0], [3.541, 6.355, 0.0], [0.0, 0.0, 27.9]], "fractional_positions": {"O": "0.2600 0.2828 0.7497; 0.7489 0.9618 0.7417; 0.3105 0.8656 0.7358; 0.8016 0.3347 0.7342; 0.1408 0.6548 0.7089; 0.6740 0.6808 0.6881; 0.1229 0.1835 0.6745; 0.5235 0.2740 0.6736; 0.9324 0.9613 0.6451; 0.4064 0.6485 0.6347; 0.9904 0.5425 0.6306; 0.4744 0.9987 0.6274; 0.8032 0.3426 0.6022; 0.3348 0.3608 0.5810; 0.7922 0.8680 0.5713; 0.1817 0.9525 0.5671; 0.5907 0.6475 0.5392; 0.0644 0.3339 0.5270; 0.6483 0.2281 0.5237; 0.1365 0.6782 0.5221; 0.4625 0.0258 0.4974; 0.9951 0.0393 0.4755; 0.4471 0.5524 0.4645; 0.8405 0.6408 0.4606; 0.2511 0.3292 0.4323; 0.7201 0.0206 0.4220; 0.3100 0.9104 0.4182; 0.7952 0.3638 0.4162; 0.1215 0.7105 0.3908; 0.6555 0.7224 0.3687; 0.1055 0.2316 0.3582; 0.4989 0.3229 0.3538; 0.8990 0.0233 0.3282; 0.3838 0.6975 0.3145; 0.9732 0.5845 0.3140; 0.4518 0.0430 0.3116; 0.7645 0.4062 0.2735; 0.3083 0.3863 0.2580; 0.7653 0.9070 0.2548; 0.1418 0.0060 0.2503", "Hf": "0.9876 0.9963 0.7149; 0.9998 0.4620 0.7097; 0.6666 0.6813 0.6110; 0.6508 0.1689 0.6077; 0.3273 0.3604 0.5036; 0.3137 0.8489 0.5005; 0.9844 0.0450 0.3986; 0.9757 0.5297 0.3942; 0.6559 0.7242 0.2945; 0.6139 0.2168 0.2865", "Zr": "0.4674 0.0370 0.7120; 0.4772 0.5499 0.7078; 0.1476 0.2150 0.6025; 0.1339 0.7076 0.6004; 0.8041 0.9007 0.4979; 0.7913 0.3951 0.4951; 0.4609 0.5837 0.3908; 0.4523 0.0763 0.3887; 0.1252 0.2563 0.2849; 0.0963 0.7844 0.2835"}}, "notes_on_the_results": {"doubts": ["By formal charges, the crystal's polarisation and any moved ions leave over 11 μC/cm² on each face. So its energy and stress include those of the field and the changed polarisation throughout it, and aren't its faces' own."]}, "run_times": ["a crystal's r²SCAN+rVV10 relaxation in VASP, with steps from PET-MAD, 2 runs (12 atoms): 255 to 281 s each on 16 vCPUs (AMD EPYC, Intel Xeon).", "a search of the faces with the learned potential PET-MAD, 2 runs (60 atoms): 336 to 589 s each on 16 vCPUs (AMD EPYC).", "a film's r²SCAN+rVV10 relaxation in VASP, with steps from PET-MAD, 3 runs (60 atoms): 711 to 950 s each on 16 vCPUs (AMD EPYC).", "relaxations with the learned potential PET-MAD (60 atoms): 122 s on 8 vCPUs (Intel Xeon).", "a film's single points in VASP, in r²SCAN+rVV10, r²SCAN, PBEsol and the LDA, with Bader's charges by critic2 (60 atoms): 1,193 s on 16 vCPUs (AMD EPYC).", "a film's one-shot HSE06 single point in VASP, after one in r²SCAN+rVV10 (60 atoms): 1,183 s on 16 vCPUs (Intel Xeon).", "a crystal's single points in VASP, in r²SCAN+rVV10, r²SCAN, PBEsol and the LDA, with Bader's charges by critic2 (12 atoms): 248 s on 8 vCPUs (AMD EPYC).", "a crystal's one-shot HSE06 single point in VASP, after one in r²SCAN+rVV10, 3 runs (12 atoms): 174 to 248 s each on 8 vCPUs (AMD EPYC).", "a crystal's single points in VASP, in r²SCAN+rVV10, r²SCAN, PBEsol and the LDA, with Bader's charges by critic2, 2 runs (12 atoms): 169 to 322 s each on 16 vCPUs (AMD EPYC)."]}